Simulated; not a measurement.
{"formula": "Mg4Bi", "space_group": "I4/m", "property": "electric field gradients and quadrupole couplings", "method": {"name": "r²SCAN", "program": "dft", "known_error": "In our tests on 74 crystals, 83 quadrupole couplings of various elements lay typically 10% from the measured ones, and within 25% four times in five, though small ones can be far off."}, "notes": ["The gradients are for atoms at rest. Vzz is the tensor's principal value of largest size. A coupling is the size of eQVzz/h, for the isotope's tabulated quadrupole moment Q (Stone, IAEA, INDC(NDS)-0833, 2021, and for Bi arXiv:2503.19488). The gradients are calculated with harder PAW data than usual, which can change the gradients at elements other than Bi by about a tenth.", "Spin–orbit coupling is left out, which can move the gradients at and beside Bi. In our tests it moved some heavy elements' by next to nothing, and Bi's in Bi₂Se₃ by over half."], "caution": "Some of these results are doubtful; see the notes after them.", "values": {"sites": {"Mg": {"Vzz_1e21_V_per_m2": -0.59, "asymmetry": 0.96, "isotope": "25Mg", "quadrupole_coupling_size_MHz": 2.85, "highest_NQR_line_MHz": 0.759}, "Bi": {"Vzz_1e21_V_per_m2": -15.0, "asymmetry": 0.0, "Vzz_axis": "along c", "isotope": "209Bi", "quadrupole_coupling_size_MHz": 153, "highest_NQR_line_MHz": 25.4}}}, "structure": {"cell": {"a": 7.363, "c": 4.417}, "sites": [["Mg", "8h", 0.1939, 0.399, 0], ["Bi", "2a", 0, 0, 0]], "relaxed_in": "r²SCAN", "starting_structure": "a calculated one from the Alexandria database"}, "ground_state": {"method": "r²SCAN", "program": "dft", "energy_above_hull_meV_per_atom": 104, "magnetic_order": "none"}, "notes_on_the_results": {"notes": ["By Löwdin's projections, Bi's p orbital along the axis of Vzz holds 1.55 electrons, and the two across it 1.50 each on average. These counts move charge from anions to cations, so they compare only between sites with like neighbours, and to about 0.03 electron. In our tests an imbalance of under 0.2 electron followed the gradient poorly.", "At Mg, a coarser mesh of k-points may change the gradient by up to a quarter, or by 0.04 × 10²¹ V/m² where it is small.", "Where the asymmetry is near 1, Vzz's sign and axis say little."]}, "run_times": {"this_property": ["r²SCAN single point with electric field gradients (5 atoms, 4,000 k-points, 800 eV cutoff): 18 s on 16 vCPUs (AMD EPYC).", "r²SCAN single point with electric field gradients (5 atoms, 1,440 k-points, 800 eV cutoff): 26 s on 4 vCPUs (AMD EPYC).", "r²SCAN single point (5 atoms, 768 k-points): 10 s on 4 vCPUs (AMD EPYC).", "Together these used 7.2 vCPU-minutes."]}}